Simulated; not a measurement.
{"formula": "Na5NbS4Cl2", "space_group": "Amm2", "property": "electric field gradients and quadrupole couplings", "method": {"name": "r²SCAN+rVV10", "program": "dft", "known_error": "In our tests on 74 crystals, 83 quadrupole couplings of various elements lay typically 10% from the measured ones, and within 25% four times in five, though small ones can be far off."}, "notes": ["The gradients are for atoms at rest. Vzz is the tensor's principal value of largest size. A coupling is the size of eQVzz/h, for the isotope's tabulated quadrupole moment Q (Stone, IAEA, INDC(NDS)-0833, 2021). A site's number counts its element's sites in the structure's order.", "The remaining notes are on the crystal's structure and ground state.", "The gap in r²SCAN+rVV10 is typically 20 to 30% too narrow, by our tests."], "caution": "Some of these results are doubtful; see the notes after them.", "values": {"sites": {"Na1": {"Vzz_1e21_V_per_m2": -0.115, "asymmetry": 0.07, "isotope": "23Na", "quadrupole_coupling_size_MHz": 0.289, "highest_NQR_line_MHz": 0.144}, "Na2": {"Vzz_1e21_V_per_m2": -0.65, "asymmetry": 0.88, "isotope": "23Na", "quadrupole_coupling_size_MHz": 1.63, "highest_NQR_line_MHz": 0.915}, "Nb": {"Vzz_1e21_V_per_m2": -2.97, "asymmetry": 0.02, "isotope": "93Nb", "quadrupole_coupling_size_MHz": 23.0, "highest_NQR_line_MHz": 3.83}, "S1": {"Vzz_1e21_V_per_m2": -1.23, "asymmetry": 0.66, "isotope": "33S", "quadrupole_coupling_size_MHz": 2.06, "highest_NQR_line_MHz": 1.11}, "S2": {"Vzz_1e21_V_per_m2": 1.05, "asymmetry": 0.99, "isotope": "33S", "quadrupole_coupling_size_MHz": 1.76, "highest_NQR_line_MHz": 1.01}, "Cl": {"Vzz_1e21_V_per_m2": 1.68, "asymmetry": 0.57, "Vzz_axis": "along a", "isotope": "35Cl", "quadrupole_coupling_size_MHz": 3.33, "highest_NQR_line_MHz": 1.75}}}, "structure": {"cell": {"a": 8.005, "b": 11.063, "c": 6.737}, "sites": [["Na", "2a", 0, 0, 0], ["Na", "8f", 0.2514, 0.1957, 0.4849], ["Nb", "2b", 0.5, 0, 0.9633], ["S", "4c", 0.2713, 0, 0.7613], ["S", "4e", 0.5, 0.1641, 0.1695], ["Cl", "4d", 0, 0.1955, 0.2192]], "relaxed_in": "r²SCAN+rVV10", "starting_structure": "a calculated one from the Alexandria database"}, "ground_state": {"method": "r²SCAN+rVV10", "program": "dft", "energy_above_hull_meV_per_atom": 42, "magnetic_order": "none"}, "notes_on_the_results": {"notes": ["By Löwdin's projections, Cl's p orbital along the axis of Vzz holds 1.92 electrons, and the two across it 1.93 each on average. These counts move charge from anions to cations, so they compare only between sites with like neighbours, and to about 0.03 electron. In our tests an imbalance of under 0.2 electron followed the gradient poorly.", "Where the asymmetry is near 1, Vzz's sign and axis say little."]}, "run_times": {"this_property": ["r²SCAN+rVV10 single point with electric field gradients (12 atoms, 144 k-points): 49 s on 4 vCPUs (Intel Xeon).", "r²SCAN+rVV10 single point (12 atoms, 144 k-points): 59 s on 4 vCPUs (Intel Xeon).", "Together these used 7.2 vCPU-minutes."]}}